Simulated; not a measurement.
{"material": "amorphous Ga₀.₈Nb₀.₂O₁.₇ on GaN", "family": "amorphous insulators on GaN and silicon carbide", "design": {"channel": "GaN", "host": "Ga", "guest": "Nb", "share": 0.2, "nitrogen": 0}, "what": "one cell of amorphous Ga₀.₈Nb₀.₂O₁.₇", "formula": "Ga35Nb9O75", "method": "Quenched from the melt with the learned potential PET-MAD, which also gave the vibrations, and relaxed with its cell in r²SCAN (our DFT code). The gap with vibrations is from one snapshot, so its difference from the gap at rest is noisy. A gap is at Γ. It passes over one filled level for every 20 anions, and up to as many empty ones that are spread over fewer than ten atoms. The optical permittivity is from r²SCAN in VASP.", "check_against_measurements": {"summary": "Barriers for holes were compared with 18 photoemission values from three groups, mostly of simple oxides on GaN. A change of insulator within one group's values was 0.63 eV off, against 1.03 eV for predicting no change, but among the metal oxides alone it was hardly better than predicting no change. Barriers for electrons failed the same check (1.6 eV off, no better than no change), and oxynitrides, the interface's own dipole and the other properties are unchecked.", "properties": {"barrier for holes": {"bar": "missed, with an error in a change of 0.63 eV, where 0.5 was allowed and predicting no change gives 1.03", "least_change_taken_as_resolved": "0.65 eV"}}, "failed": {"barrier for electrons": "an error in a change of 1.63 eV, against a bar of 0.50 and 1.60 for predicting no change"}}, "known_limit": "Against 12 measured cases on GaN and SiC, ten of this method's conduction edges were within about 0.8 eV, as often high as low. MgO's was about 3 eV too low, and that of an oxide of Al and Ti 1.5 eV too high. So a change in the barrier for electrons between insulators was no better than predicting none.", "caveats": ["By our own rule, a cell is partly crystallised if its cations' strongest Bragg peak is over half a perfect crystal's. Glassy ones have 0.15 to 0.4 of it, and some lie between.", "The hybrid's gaps of these glasses can miss those of real films by about 2 eV either way. Silica's is 9.9 eV against a measured 8.9 (Afanas'ev and Stesmans, 2000), and MgO's barriers on GaN are 2.3 eV for holes and 0.1 for electrons, against a measured 1.2 and 2.8 (Supardan and colleagues, 2019)."], "quench_ps": 13.8, "partly_crystallised": false, "density_g_cm3": 4.512, "optical_permittivity_zz": 3.398, "gap_ev": {"r2scan": 3.461, "hse06": 4.576, "dielectric_dependent_pbe0": 5.757, "dielectric_dependent_pbe0_with_vibrations": 5.603}, "cations": {"Ga": {"anions_around": 4.457, "median_bond_angstrom": 1.888}, "Nb": {"anions_around": 5.222, "median_bond_angstrom": 1.931}}, "largest_force_left_ev_angstrom": 0.073, "structure_from_learned_potential": {"lattice_angstrom": [[11.881, 0.0, 0.0], [0.0, 11.881, 0.0], [0.0, 0.0, 11.881]], "sites_fractional": [["O", 0.0236, 0.1016, 0.0729], ["O", 0.4603, 0.0666, 0.1181], ["O", 0.4195, 0.6559, 0.6164], ["O", 0.6073, 0.3034, 0.0968], ["Ga", 0.779, 0.5223, 0.513], ["O", 0.2155, 0.1541, 0.5035], ["Ga", 0.4998, 0.6769, 0.3617], ["O", 0.5928, 0.6704, 0.2309], ["Ga", 0.9894, 0.4741, 0.9912], ["O", 0.2694, 0.1453, 0.0319], ["O", 0.9048, 0.4377, 0.5667], ["O", 0.3533, 0.7108, 0.3456], ["Ga", 0.3872, 0.5383, 0.7106], ["O", 0.2427, 0.9064, 0.1598], ["Ga", 0.7319, 0.9929, 0.973], ["O", 0.2045, 0.9855, 0.7201], ["Ga", 0.5242, 0.1999, 0.1728], ["Ga", 0.705, 0.8693, 0.4593], ["Ga", 0.1326, 0.6289, 0.8092], ["Ga", 0.3331, 0.83, 0.2607], ["Nb", 0.9466, 0.1154, 0.706], ["O", 0.8707, 0.2501, 0.194], ["Nb", 0.5276, 0.7635, 0.6446], ["Ga", 0.3064, 0.0497, 0.1439], ["O", 0.3025, 0.2525, 0.7076], ["Ga", 0.441, 0.3851, 0.0389], ["Nb", 0.9322, 0.8408, 0.1556], ["O", 0.8166, 0.3981, 0.003], ["Ga", 0.6001, 0.408, 0.6904], ["O", 0.6462, 0.9379, 0.089], ["O", 0.2754, 0.9324, 0.9306], ["Ga", 0.6379, 0.5785, 0.8474], ["O", 0.5915, 0.109, 0.2805], ["O", 0.9855, 0.0292, 0.8442], ["O", 0.2842, 0.133, 0.2801], ["O", 0.9712, 0.4864, 0.1498], ["Ga", 0.008, 0.3317, 0.1914], ["Ga", 0.9351, 0.5329, 0.6924], ["O", 0.6379, 0.6347, 0.9887], ["O", 0.4283, 0.4201, 0.6128], ["O", 0.4063, 0.9571, 0.3205], ["O", 0.6258, 0.6963, 0.742], ["Ga", 0.2084, 0.8197, 0.0207], ["Ga", 0.1904, 0.2811, 0.0217], ["O", 0.5788, 0.7567, 0.4852], ["O", 0.8736, 0.9708, 0.2219], ["O", 0.0365, 0.2291, 0.6514], ["O", 0.5525, 0.9293, 0.6685], ["O", 0.8307, 0.6308, 0.622], ["O", 0.1486, 0.1964, 0.8743], ["O", 0.0023, 0.0001, 0.6163], ["Ga", 0.506, 0.9309, 0.832], ["Nb", 0.3138, 0.0622, 0.4266], ["O", 0.4138, 0.0688, 0.8268], ["O", 0.4434, 0.1018, 0.498], ["O", 0.6764, 0.0237, 0.5003], ["O", 0.166, 0.4022, 0.5415], ["O", 0.8393, 0.715, 0.1683], ["O", 0.2828, 0.569, 0.8165], ["O", 0.0355, 0.3232, 0.0166], ["Nb", 0.4364, 0.2205, 0.7786], ["Ga", 0.0052, 0.1715, 0.9383], ["O", 0.4427, 0.5417, 0.0316], ["O", 0.6538, 0.9919, 0.841], ["Nb", 0.1365, 0.9033, 0.593], ["O", 0.5151, 0.498, 0.7928], ["Ga", 0.8296, 0.3653, 0.8541], ["O", 0.2036, 0.7798, 0.6499], ["O", 0.9367, 0.7813, 0.7888], ["O", 0.6425, 0.4666, 0.5549], ["O", 0.0708, 0.593, 0.6789], ["O", 0.8538, 0.9021, 0.9987], ["O", 0.2258, 0.9292, 0.4643], ["O", 0.4107, 0.3072, 0.1735], ["O", 0.5044, 0.5244, 0.3818], ["O", 0.1123, 0.5654, 0.9567], ["Ga", 0.587, 0.1283, 0.4366], ["Ga", 0.7369, 0.6842, 0.2806], ["Ga", 0.9253, 0.5173, 0.2926], ["Ga", 0.758, 0.2842, 0.0842], ["O", 0.583, 0.2817, 0.4349], ["O", 0.7952, 0.1128, 0.6728], ["Ga", 0.9711, 0.8792, 0.8977], ["Ga", 0.2761, 0.5574, 0.9791], ["O", 0.8945, 0.2271, 0.8404], ["Ga", 0.2464, 0.0757, 0.8842], ["O", 0.937, 0.4772, 0.8378], ["Ga", 0.9701, 0.7417, 0.4072], ["O", 0.1619, 0.3081, 0.1862], ["O", 0.647, 0.8856, 0.3154], ["O", 0.0486, 0.836, 0.0368], ["Ga", 0.8906, 0.101, 0.1446], ["Nb", 0.5556, 0.9509, 0.2103], ["O", 0.7207, 0.4522, 0.7852], ["Ga", 0.2638, 0.8495, 0.786], ["O", 0.1596, 0.7698, 0.8681], ["O", 0.0257, 0.8026, 0.2766], ["Nb", 0.4806, 0.398, 0.4624], ["O", 0.3496, 0.3405, 0.3969], ["O", 0.9878, 0.3815, 0.3442], ["O", 0.7639, 0.8646, 0.6094], ["O", 0.8112, 0.7643, 0.3978], ["Ga", 0.1812, 0.2667, 0.6058], ["O", 0.0085, 0.5917, 0.4025], ["O", 0.0034, 0.8037, 0.5425], ["O", 0.4628, 0.8223, 0.1618], ["Ga", 0.6935, 0.9974, 0.664], ["O", 0.3094, 0.6994, 0.0441], ["Ga", 0.0381, 0.4445, 0.4798], ["Ga", 0.2872, 0.2921, 0.2683], ["O", 0.5692, 0.2548, 0.7024], ["O", 0.4114, 0.8224, 0.7594], ["O", 0.4549, 0.295, 0.9107], ["Nb", 0.5046, 0.6988, 0.0525], ["O", 0.7818, 0.5436, 0.3518], ["O", 0.7746, 0.1298, 0.0388], ["O", 0.5066, 0.8086, 0.9472], ["O", 0.283, 0.4036, 0.0073], ["Ga", 0.8841, 0.7769, 0.6479]]}, "structure_after_r2scan": {"lattice_angstrom": [[11.834, 0.413, -0.2], [0.413, 11.976, 0.051], [-0.2, 0.051, 11.64]], "sites_fractional": [["O", 0.0416, 0.088, 0.0714], ["O", 0.4368, 0.0714, 0.1219], ["O", 0.4348, 0.6541, 0.6113], ["O", 0.5831, 0.2924, 0.1045], ["Ga", 0.7656, 0.5299, 0.5098], ["O", 0.2023, 0.1678, 0.4825], ["Ga", 0.5032, 0.6707, 0.3614], ["O", 0.5895, 0.6755, 0.2215], ["Ga", 0.0265, 0.4895, 0.9816], ["O", 0.2334, 0.1786, 0.033], ["O", 0.8943, 0.4347, 0.5587], ["O", 0.3566, 0.7186, 0.3447], ["Ga", 0.4003, 0.5447, 0.7133], ["O", 0.2377, 0.9224, 0.161], ["Ga", 0.7409, 0.9811, 0.9731], ["O", 0.2352, 0.9635, 0.7016], ["Ga", 0.4914, 0.203, 0.1845], ["Ga", 0.7056, 0.8756, 0.4706], ["Ga", 0.124, 0.653, 0.78], ["Ga", 0.3364, 0.8391, 0.2585], ["Nb", 0.9579, 0.1133, 0.7344], ["O", 0.8705, 0.2503, 0.1675], ["Nb", 0.5445, 0.7522, 0.6462], ["Ga", 0.2787, 0.068, 0.1359], ["O", 0.2873, 0.2546, 0.6977], ["Ga", 0.4452, 0.3904, 0.0377], ["Nb", 0.9404, 0.8369, 0.1611], ["O", 0.7526, 0.3863, 0.9828], ["Ga", 0.6129, 0.3986, 0.6892], ["O", 0.6466, 0.9477, 0.0892], ["O", 0.2958, 0.9357, 0.9308], ["Ga", 0.6567, 0.5553, 0.8567], ["O", 0.572, 0.1077, 0.2895], ["O", 0.9799, 0.9838, 0.8277], ["O", 0.2766, 0.1338, 0.2853], ["O", 0.9559, 0.4993, 0.1236], ["Ga", 0.9874, 0.3487, 0.1837], ["Ga", 0.9342, 0.5146, 0.6934], ["O", 0.6491, 0.6241, 0.9946], ["O", 0.4237, 0.4215, 0.6163], ["O", 0.4105, 0.954, 0.3348], ["O", 0.6411, 0.6791, 0.75], ["Ga", 0.2197, 0.8358, 0.0228], ["Ga", 0.2294, 0.32, 0.1021], ["O", 0.5944, 0.7451, 0.4827], ["O", 0.8799, 0.9743, 0.2073], ["O", 0.0152, 0.2358, 0.6506], ["O", 0.5592, 0.9152, 0.6674], ["O", 0.8325, 0.6267, 0.6209], ["O", 0.131, 0.1424, 0.8259], ["O", 0.0294, 0.0176, 0.6082], ["Ga", 0.51, 0.9238, 0.8306], ["Nb", 0.315, 0.0528, 0.4253], ["O", 0.4176, 0.0731, 0.8128], ["O", 0.4349, 0.1042, 0.5093], ["O", 0.6747, 0.0253, 0.5131], ["O", 0.1401, 0.3735, 0.4912], ["O", 0.8492, 0.7089, 0.1908], ["O", 0.2926, 0.5994, 0.8091], ["O", 0.066, 0.3376, 0.0275], ["Nb", 0.4307, 0.2281, 0.7674], ["Ga", 0.0736, 0.1904, 0.9632], ["O", 0.4536, 0.5452, 0.0224], ["O", 0.6538, 0.9882, 0.8411], ["Nb", 0.1327, 0.8998, 0.587], ["O", 0.5306, 0.4883, 0.7966], ["Ga", 0.8433, 0.3551, 0.8658], ["O", 0.1892, 0.7612, 0.664], ["O", 0.9639, 0.7379, 0.7922], ["O", 0.6342, 0.4704, 0.5523], ["O", 0.0754, 0.5546, 0.674], ["O", 0.8597, 0.8761, 0.9935], ["O", 0.2206, 0.93, 0.4599], ["O", 0.3819, 0.3144, 0.1643], ["O", 0.4985, 0.5201, 0.3672], ["O", 0.1205, 0.5926, 0.9409], ["Ga", 0.5755, 0.1306, 0.4478], ["Ga", 0.7247, 0.723, 0.2903], ["Ga", 0.8983, 0.5544, 0.2625], ["Ga", 0.7328, 0.2696, 0.0734], ["O", 0.5846, 0.2803, 0.447], ["O", 0.8066, 0.1014, 0.6956], ["Ga", 0.9904, 0.8479, 0.8998], ["Ga", 0.2833, 0.5788, 0.9712], ["O", 0.9264, 0.221, 0.8682], ["Ga", 0.2578, 0.0528, 0.8332], ["O", 0.9415, 0.4676, 0.8482], ["Ga", 0.9742, 0.743, 0.4118], ["O", 0.1426, 0.326, 0.2354], ["O", 0.6466, 0.8768, 0.3152], ["O", 0.0602, 0.8227, 0.0543], ["Ga", 0.9032, 0.1022, 0.1245], ["Nb", 0.5489, 0.9572, 0.2034], ["O", 0.7442, 0.4433, 0.7654], ["Ga", 0.2769, 0.8241, 0.784], ["O", 0.1582, 0.7909, 0.8743], ["O", 0.0372, 0.8072, 0.2883], ["Nb", 0.4789, 0.4021, 0.4628], ["O", 0.3552, 0.3392, 0.3979], ["O", 0.9344, 0.4055, 0.3222], ["O", 0.77, 0.8615, 0.6258], ["O", 0.821, 0.786, 0.4057], ["Ga", 0.1552, 0.2592, 0.6066], ["O", 0.0019, 0.5949, 0.3847], ["O", 0.0029, 0.8034, 0.5518], ["O", 0.4613, 0.8378, 0.1579], ["Ga", 0.6984, 0.9951, 0.6806], ["O", 0.3235, 0.7114, 0.0451], ["Ga", 0.0072, 0.4504, 0.4557], ["Ga", 0.2152, 0.2885, 0.3732], ["O", 0.5701, 0.2523, 0.7032], ["O", 0.4253, 0.8109, 0.7605], ["O", 0.4391, 0.3012, 0.9012], ["Nb", 0.5159, 0.6948, 0.0548], ["O", 0.7654, 0.5761, 0.3555], ["O", 0.7727, 0.1205, 0.0277], ["O", 0.5242, 0.8102, 0.9524], ["O", 0.2804, 0.4307, 0.0118], ["Ga", 0.8889, 0.7617, 0.6543]]}, "run_times": ["r²SCAN and HSE06 on the channel's crystal in our DFT code (4 atoms): 11 s on 16 vCPUs (Intel Xeon).", "melt, quench and vibrations of the glass with PET-MAD, 6 runs (119 atoms): 2,538 to 2,994 s each on 4 vCPUs (AMD EPYC).", "r²SCAN relaxation of the glass in our DFT code, 6 runs (119 atoms): 226 to 784 s each on 16 vCPUs (AMD EPYC).", "levels of the glass in our DFT code, once with HSE06 and twice with dielectric-dependent PBE0, 6 runs (119 atoms): 378 to 863 s each on 16 vCPUs (AMD EPYC, Intel Xeon).", "melt and quench of the insulator on the channel with PET-MAD, 10 runs (301 atoms): 961 to 3,075 s each on 16 vCPUs (AMD EPYC, Intel Xeon).", "r²SCAN relaxation of the stack in our DFT code, 10 runs (391 atoms): 433 to 1,343 s each on 16 vCPUs (AMD EPYC, Intel Xeon)."]}